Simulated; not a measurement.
{"formula": "WMoSe4", "space_group": "P-6m2", "property": "electric field gradients and quadrupole couplings", "method": {"name": "r²SCAN+rVV10", "program": "dft", "known_error": "In our tests on 74 crystals, 83 quadrupole couplings of various elements lay typically 10% from the measured ones, and within 25% four times in five, though small ones can be far off."}, "notes": ["The gradients are for atoms at rest. Vzz is the tensor's principal value of largest size. A coupling is the size of eQVzz/h, for the isotope's tabulated quadrupole moment Q (Stone, IAEA, INDC(NDS)-0833, 2021). A site's number counts its element's sites in the structure's order.", "Spin–orbit coupling is left out, which can move the gradients at and beside W. In our tests it moved some heavy elements' by next to nothing, and Bi's in Bi₂Se₃ by over half.", "We haven't compared a gradient at W with measurement, so the known error doesn't cover it."], "caution": "The crystal's structure or ground state is in some doubt; see the notes after the results.", "values": {"sites": {"W": {"Vzz_1e21_V_per_m2": -17.5, "asymmetry": 0.0}, "Mo": {"Vzz_1e21_V_per_m2": -6.92, "asymmetry": 0.0, "Vzz_axis": "along c", "isotope": "95Mo", "quadrupole_coupling_size_MHz": 3.68, "highest_NQR_line_MHz": 1.11}, "Se1": {"Vzz_1e21_V_per_m2": -8.63, "asymmetry": 0.0}, "Se2": {"Vzz_1e21_V_per_m2": -10.4, "asymmetry": 0.0}}}, "structure": {"cell": {"a": 3.305, "c": 13.125}, "sites": [["W", "1a", 0, 0, 0], ["Mo", "1d", "1/3", "2/3", 0.5], ["Se", "2h", "1/3", "2/3", 0.1267], ["Se", "2i", "2/3", "1/3", 0.3737]], "relaxed_in": "r²SCAN+rVV10", "starting_structure": "a calculated one from the Open Quantum Materials Database"}, "ground_state": {"method": "r²SCAN+rVV10", "program": "dft", "energy_above_hull_meV_per_atom": 3, "magnetic_order": "none"}, "notes_on_the_results": {"notes": ["By Löwdin's projections, Mo's d orbitals hold 5.24 electrons, and dxy + dx²−y² − (dxz + dyz)/2 − dz² is +0.02, with z along the axis of Vzz. These counts move charge from anions to cations, so they compare only between sites with like neighbours, and to about 0.03 electron. A positive imbalance makes Vzz more positive, but uneven p orbitals, which aren't counted, often outweigh it.", "The remaining notes are on the crystal's structure and ground state.", "The crystal's relaxation began in space group Amm2 with 6 atoms in the primitive cell, and ended within 0.03 Å of the higher symmetry of space group P-6m2.", "At its size, the gap in r²SCAN+rVV10 is typically 20 to 40% too narrow, by our tests, and can be under half the real one."]}, "run_times": {"this_property": ["r²SCAN+rVV10 single point with electric field gradients (6 atoms, 363 k-points): 18 s on 4 vCPUs (AMD EPYC).", "r²SCAN+rVV10 single point (6 atoms, 363 k-points): 23 s on 4 vCPUs (AMD EPYC).", "Together these used 2.7 vCPU-minutes."]}}